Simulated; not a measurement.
{"formula": "Mg14CoMnO16", "space_group": "P4/mmm", "property": "vacancy", "of": {"defect": "Co vacancy", "charge": 0}, "method": {"name": "r²SCAN+U (U = 2.3 eV on Co and 1.7 eV on Mn) supercell, relaxed in a fixed cell", "program": "dft", "known_error": ""}, "notes": ["It is in an antiferromagnetic supercell of 128 atoms that repeats every 12.0 Å.", "With a U, the energy of elemental Co has a shift that is fitted to measured formation enthalpies.", "Only the neutral defect was calculated, though in a crystal with a gap a charged one may cost less.", "The remaining notes are on the crystal's structure and ground state.", "In our tests on oxides, the gap in r²SCAN with a U missed measured ones by 0.5 eV on average, and was about as often too wide as too narrow.", "r²SCAN+U can choose the wrong magnetic order, or give one to a crystal that really has none."], "caution": "Some of these results are doubtful; see the notes after them.", "structure": {"cell": {"a": 8.454, "c": 4.227}, "sites": [["Mg", "2e", 0, 0.5, 0.5], ["Mg", "4k", 0.2488, 0.2488, 0.5], ["Mg", "4l", 0.2497, 0, 0], ["Mg", "4n", 0.2477, 0.5, 0], ["Co", "1b", 0, 0, 0.5], ["Mn", "1d", 0.5, 0.5, 0.5], ["O", "1a", 0, 0, 0], ["O", "1c", 0.5, 0.5, 0], ["O", "2f", 0, 0.5, 0], ["O", "4j", 0.2499, 0.2499, 0], ["O", "4m", 0.2519, 0, 0.5], ["O", "4o", 0.2428, 0.5, 0.5]], "relaxed_in": "r²SCAN+U (U = 2.3 eV on Co and 1.7 eV on Mn)", "starting_structure": "a calculated one from the Materials Project"}, "values": {"formation_energy_with_its_atom_put_in_its_element_eV": 1.58, "element_as": "Co's fitted energy", "change_of_net_moment_muB": 1.0}, "ground_state": {"method": "r²SCAN+U", "program": "dft", "energy_above_hull_meV_per_atom": 9, "magnetic_order": "antiferromagnetic"}, "notes_on_the_results": {"notes": ["Those differ slightly, which adds to the error of any difference between the runs, and can by itself fail a check.", "Relaxing moves the nearest atoms: 6 O by 0.13 Å outwards.", "The crystal's gap in r²SCAN+U is 2.32 eV, and the vacancy leaves 2.0 empty states in it, about 0.6 eV above the valence band. Further empty levels lie down to about 0.1 eV under the conduction band.", "If Co's charge in the crystal is +2, as was assumed, its vacancy leaves two holes. A U can hold them on single atoms, so relaxations were started with them on chosen atoms, and with none chosen. In the lowest, they go mainly to 2 Mn at 6.0 Å from the empty site. The moment within those atoms' spheres is 3.4 μB, against 4.1 in the crystal. Of the three starts, two ended in that state. The start on 2 Co at 4.2 Å ended with them on 2 Mn at 6.0 Å, 0.05 eV higher. No start put a lone hole on a single anion. Other placements may be lower.", "A learned potential (PET-OMat) gave DFT its first guess, and found no other low minimum by pushing the atoms around this vacancy. Two further starting structures for DFT had a new bond between two of the vacancy's anions. One of those gave the lowest form, though those anions moved apart again. Also relaxed: the same site from its first guess, 0.05 eV higher (its largest move is O's 0.18 Å).", "The crystal lies above a mixture that has elemental Co, so Co's chemical potential in it may be above the element's, which would raise the energy by as much.", "The remaining notes are on the crystal's structure and ground state.", "The lowest calculated mixture of competing phases rests on the fitted energy of Co, with which that metal's compounds are usually off by 0.1 eV for each of its atoms, and seldom by over 0.3. Alloys and other metal-rich compounds of Co are left out in r²SCAN+U, and one of them might lower the mixture."]}, "run_times": {"this_property": ["The learned potential PET-OMat, relaxations of a supercell with a vacancy (127 atoms, 1 defect position): 86 s on 16 vCPUs (AMD EPYC).", "r²SCAN+U single point (127 atoms, 6 k-points, spin-polarised): 6.2 min on 16 vCPUs (AMD EPYC).", "r²SCAN+U relaxation in a fixed cell, 9 runs (6 k-points, spin-polarised): from 2.3 min (128 atoms, 6 steps) to 17 min (127 atoms, 21 steps) on 16 vCPUs, summing to 78 min.", "r²SCAN+U single point, 6 runs (spin-polarised): from 15 s (64 atoms, 12 k-points) to 5.2 min (127 atoms, 6 k-points) on 16 vCPUs, summing to 14 min.", "Together these used 27 vCPU-hours.", "Its runs, timed or not, include those on the perfect crystal, but not any shared ones behind its element's energy."]}}